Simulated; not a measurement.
{"material": "InSe on PbBi₂Te₄", "family": "stacked monolayers of unlike semiconductors", "design": {"first": "PbBi2Te4", "second": "InSe"}, "what": "The band offsets of one monolayer on another. The barrier for an electron is the second sheet's conduction edge less the first's, and for a hole the first's valence edge less the second's. Where a sheet's two faces are of different elements, the one named last faces the other sheet. A polar sheet's free structure may be given either way up. No sheet's stability was tested. Structures are Cartesian, in Å.", "method": "The programs are VASP 6.6.1 (our patched build r9) and our DFT code, both without spin polarisation. Each free sheet is relaxed in r²SCAN+rVV10 in VASP, within its structure type, after a rough relaxation in PBEsol. Its band edges against the vacuum are from HSE06 in VASP, plus a shift by spin–orbit coupling. Its r²SCAN edges, which are given for comparison, are also VASP's, without the coupling. For PbBi₂Te₄, the spin–orbit shift is the difference between HSE06's bands with and without the coupling, in our DFT code. That sheet's bands are then interpolated onto a finer k-mesh, with the help of r²SCAN's bands with the coupling, also from our DFT code. For InSe, the spin–orbit shift is from r²SCAN in VASP. A slightly strained common cell gives the spacing, the binding and the dipole that joining makes, which is added to the offsets. The stack is relaxed in r²SCAN+rVV10 in VASP, with no dipole correction. Its binding and dipole are from single points in r²SCAN+rVV10 in our DFT code, with a dipole correction and without spin–orbit coupling. The common cell stands for a twisted or incommensurate stack, on which the spacing and binding depend. The sheets' mixing of states and screening of each other are left out, as are excitons, and an alloy is one ordered cell. The check against measurements used only VASP, with spin–orbit shifts from r²SCAN, so the steps in our DFT code are untested against measurement.", "check_against_measurements": {"summary": "No barrier for electrons was scored against a measurement in this family. Five between dichalcogenides of Mo, W or Pt were missed by 0.07 eV on average (Baranowski 2017, Li 2021, Catanzaro 2023, Zhao 2024, Zhang 2025). The one that was found for another sheet, from MoS₂ into BN, is converted from two measurements for holes that disagree (Xing 2020, Huberich 2026), and the calculation is 1.3 eV under their mean. The barrier for holes failed its check, mostly through doubtful measurements that it missed by up to 2.8 eV, as from WSe₂ into SnS₂ (Zribi 2019). It was 0.4 to 0.5 eV too small into BN from three dichalcogenides (Ulstrup 2019, Sushko 2020, Magorrian 2022), and 0.4 too large from MoSe₂ into PbI₂ (Xiao 2020). From WS₂ into GaS it is 0.97 eV, against 0.58 for stoichiometric GaS and 0.92 for a sulphur-poor film (Lu 2021). The least change below is a guess from those misses. No binding energy was checked.", "properties": {"barrier for electrons": {"bar": "unchecked", "least_change_taken_as_resolved": "0.6 eV"}}, "failed": {"barrier for holes": "an error in a change of 1.12 eV, against a bar of 0.35 and 1.07 for predicting no change, mostly through three doubtful measurements among nine"}}, "first": {"name": "PbBi2Te4", "formula": "PbBi2Te4", "structure_type": "seven planes, like GeBi₂Te₄", "edges_against_the_facing_vacuum_eV": {"r2SCAN": {"valence": -5.625, "conduction": -4.274}, "HSE06": {"valence": -5.757, "conduction": -4.276}, "HSE06_with_spin_orbit_shift": {"valence": -5.534, "conduction": -5.085}}, "edges_in_this_cell's_zone": ["0.12 Å⁻¹ from Γ", "Γ"], "gap_eV": 0.449, "least_direct_gap_eV": 0.602, "vacuum_rise_from_far_to_facing_side_eV": 0.0, "before_relaxing": {"symbols": ["Bi", "Te", "Te", "Pb", "Te", "Bi", "Te"], "cell": [[4.467684, -0.0, 0.0], [-2.233842, 3.869128, 0.0], [0.0, 0.0, 25.323528]], "positions": [[0.0, -0.0, 16.65275], [0.0, 2.579418, 14.619537], [2.233842, 1.289709, 18.323528], [2.233842, 1.289709, 12.661764], [0.0, 0.0, 10.703991], [0.0, 2.579418, 8.670778], [2.233842, 1.289709, 7.0]]}, "relaxed": {"symbols": ["Bi", "Te", "Te", "Pb", "Te", "Bi", "Te"], "cell": [[4.429005, 0.0, 0.0], [-2.214503, 3.835631, 0.0], [0.0, 0.0, 25.330709]], "positions": [[2.214503, 3.835631, 16.651741], [0.0, 2.557087, 14.618971], [2.214503, 1.278544, 18.330709], [2.214503, 1.278544, 12.665354], [4.429005, 0.0, 10.711737], [0.0, 2.557087, 8.678968], [2.214503, 1.278544, 7.0]]}}, "second": {"name": "InSe", "formula": "InSe", "structure_type": "like GaSe, with pairs of bonded cations", "edges_against_the_facing_vacuum_eV": {"r2SCAN": {"valence": -6.247, "conduction": -4.191}, "HSE06": {"valence": -6.51, "conduction": -4.098}, "HSE06_with_spin_orbit_shift": {"valence": -6.481, "conduction": -4.092}}, "edges_in_this_cell's_zone": ["0.26 Å⁻¹ from Γ", "Γ"], "gap_eV": 2.388, "least_direct_gap_eV": 2.426, "vacuum_rise_from_far_to_facing_side_eV": 0.0, "before_relaxing": {"symbols": ["Se", "In", "In", "Se"], "cell": [[4.0348, 0.0, 0.0], [-2.0174, 3.494239, 0.0], [0.0, 0.0, 19.238218]], "positions": [[0.0, 2.329493, 7.0], [0.0, 0.0, 8.199109], [0.0, 0.0, 11.039109], [0.0, 2.329493, 12.238218]]}, "relaxed": {"symbols": ["Se", "In", "In", "Se"], "cell": [[4.011502, 0.0, 0.0], [-2.005751, 3.474063, 0.0], [0.0, 0.0, 19.338105]], "positions": [[-0.0, 2.316042, 7.0], [-0.0, 0.0, 8.276036], [-0.0, 0.0, 11.062069], [-0.0, 2.316042, 12.338105]]}}, "alignment": "type I, with both carriers lowest in PbBi₂Te₄", "barriers_from_first_into_second_eV": {"electron": 1.011, "hole": 0.928}, "stack": {"principal_strains": [[0.0232, 0.0232], [-0.0217, -0.0217]], "spacing_A": 3.565, "rigid_binding_meV_per_A2": 12.31, "rise_of_second_sheet_by_the_dipole_eV": 0.018, "before_relaxing": {"symbols": ["Bi", "Te", "Te", "Pb", "Te", "Bi", "Te", "Bi", "Te", "Te", "Pb", "Te", "Bi", "Te", "Bi", "Te", "Te", "Pb", "Te", "Bi", "Te", "Se", "In", "In", "Se", "Se", "In", "In", "Se", "Se", "In", "In", "Se", "Se", "In", "In", "Se"], "cell": [[7.849104, 0.0, 0.0], [3.924552, 6.797523, 0.0], [0.0, 0.0, 34.097814]], "positions": [[7.849104, 4.531681, 16.651741], [2.616368, -0.0, 14.618971], [5.232736, 4.531681, 18.330709], [5.232736, 4.531681, 12.665354], [3.924552, 2.265841, 10.711737], [2.616368, -0.0, 8.678968], [5.232736, 4.531681, 7.0], [-0.0, -1e-06, 16.651741], [6.54092, 2.265841, 14.618971], [5.232736, -1e-06, 18.330709], [5.232736, -1e-06, 12.665354], [7.849104, 4.531682, 10.711737], [6.54092, 2.265841, 8.678968], [5.232736, -1e-06, 7.0], [3.924552, 2.26584, 16.651741], [2.616368, 4.531682, 14.618971], [1.308184, 2.26584, 18.330709], [1.308184, 2.26584, 12.665354], [-0.0, -0.0, 10.711737], [2.616368, 4.531682, 8.678968], [1.308184, 2.26584, 7.0], [4.234552, 2.435841, 27.097814], [2.272276, 3.568762, 25.821778], [2.272276, 3.568762, 23.035745], [4.234552, 2.435841, 21.759709], [8.159104, 2.435841, 27.097814], [6.196828, 3.568762, 25.821778], [6.196828, 3.568762, 23.035745], [8.159104, 2.435841, 21.759709], [6.196828, 5.834603, 27.097814], [0.31, 0.17, 25.821778], [0.31, 0.17, 23.035745], [6.196828, 5.834603, 21.759709], [10.12138, 5.834603, 27.097814], [4.234552, 0.17, 25.821778], [4.234552, 0.17, 23.035745], [10.12138, 5.834603, 21.759709]]}, "relaxed": {"symbols": ["Bi", "Te", "Te", "Pb", "Te", "Bi", "Te", "Bi", "Te", "Te", "Pb", "Te", "Bi", "Te", "Bi", "Te", "Te", "Pb", "Te", "Bi", "Te", "Se", "In", "In", "Se", "Se", "In", "In", "Se", "Se", "In", "In", "Se", "Se", "In", "In", "Se"], "cell": [[7.849104, 0.0, 0.0], [3.924552, 6.797523, 0.0], [0.0, 0.0, 34.216139]], "positions": [[7.848269, 4.534987, 16.573865], [6.538047, 6.791221, 14.556398], [5.225819, 4.520355, 18.21858], [5.234638, 4.532629, 12.604062], [3.926118, 2.26676, 10.652584], [2.618402, 0.001714, 8.63375], [5.234045, 4.532317, 7.00008], [3.926479, 6.795192, 16.573317], [6.551579, 2.2663, 14.553344], [5.220489, 0.015576, 18.211969], [9.160519, 6.797421, 12.604137], [7.850707, 4.532208, 10.655833], [6.541003, 2.266629, 8.634387], [5.234008, 0.001035, 7.000067], [3.928031, 2.266919, 16.569244], [10.462701, 4.539961, 14.554351], [1.332647, 2.264, 18.20039], [9.15646, 2.267136, 12.604315], [0.001295, 0.000839, 10.656206], [2.618165, 4.53116, 8.634158], [1.310019, 2.266444, 7.0], [4.22869, 2.433467, 27.216139], [2.266098, 3.565081, 25.888422], [2.279141, 3.560518, 23.104405], [4.234674, 2.432996, 21.756816], [8.150652, 2.435946, 27.210041], [6.184812, 3.569633, 25.888453], [6.184827, 3.575149, 23.102809], [8.146572, 2.43811, 21.793906], [6.194862, 5.835906, 27.213206], [0.303793, 0.1675, 25.889591], [0.316241, 0.16501, 23.10709], [6.206604, 5.843899, 21.770327], [10.116015, 5.832139, 27.211867], [4.229837, 0.170112, 25.885607], [4.242251, 0.172501, 23.098599], [10.133986, 5.823271, 21.780409]]}}, "run_times": ["HSE06 bands of a free sheet in our DFT code, on 12×12 k-points (7 atoms): 84 s on 16 vCPUs (Intel Xeon).", "HSE06 bands of a free sheet with spin–orbit coupling in our DFT code, on 12×12 k-points (7 atoms): 1,118 s on 16 vCPUs (Intel Xeon).", "r²SCAN bands of a free sheet with spin–orbit coupling in our DFT code, on 24×24 k-points (7 atoms): 52 s on 16 vCPUs (Intel Xeon).", "single point in r²SCAN+rVV10, in our DFT code, 3 runs (16 to 37 atoms): 27 to 41 s each on 8 vCPUs (AMD EPYC, Intel Xeon)."]}